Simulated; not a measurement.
{"formula": "TaS2", "space_group": "P6_3/mmc", "property": "one free layer's structure and bands, and the energy to peel it off the crystal", "method": {"name": "r²SCAN+rVV10", "program": "dft", "known_error": "Layers with moments or a Hubbard U are all but untested against measurement, and in our tests of r²SCAN+rVV10 on others its exfoliation energies lay within the wide scatter of measurements for three crystals and 35% under the one measurement for a fourth, and of gapless layers only graphene has been compared, whose work function it put 0.3 eV too low."}, "notes": ["The layer's values leave out spin–orbit coupling.", "The free layer keeps the order of spins that it has within the crystal, and no other was tried.", "r²SCAN can give a metal moments that the real one lacks, so the layer's may be false, and so may the bands that it has with them.", "The shortest contact between the crystal's layers is S–S.", "The layer was relaxed with about 14 Å of vacuum between its images, keeping its symmetry, and wasn't tested for distortions or unstable vibrations. Its cell is converged to about 0.3% by its stress, with any steps made between relaxations in fixed cells.", "The space group and the ground state are the bulk crystal's, as are the sizes of the errors in the later notes, though their warnings about the method hold for the layer too.", "The remaining notes are on the crystal's structure and ground state.", "The magnetic orders were compared without spin–orbit coupling, which is strong on Ta, and can change which is lowest."], "caution": "Some of these results are doubtful; see the notes after them.", "structure": {"free_layer": {"layer_group_in_its_standard_setting": "p-6m2", "cell": {"a": 3.326, "b": 3.326, "gamma": 120.0}, "columns": ["element", "x", "y", "height_Å", "moment_within_its_sphere_μB"], "atoms": [["Ta", 0.6667, 0.3333, 0.0, 0.32], ["S", 0.0, 0.0, -1.556, 0.03], ["S", 0.0, 0.0, 1.556, 0.03]], "relaxed_in": "r²SCAN+rVV10"}, "bulk_crystal": {"cell": {"a": 3.326, "c": 13.351}, "sites": [["Ta", "2c", "1/3", "2/3", 0.25], ["S", "4e", 0, 0, 0.1334]], "relaxed_in": "r²SCAN+rVV10", "starting_structure": "a calculated one from the Materials Project"}}, "values": {"exfoliation_energy_meV_per_Å2": 14.0, "exfoliation_energy_meV_per_atom": 45, "exfoliation_energy_from_a_better_stacking_meV_per_Å2": 22.3, "layer_band_gap_eV": 0.0, "layer_states_at_fermi_level_per_eV_per_atom": 0.57, "layer_work_function_eV": 5.93, "layer_magnetic_order": "ferromagnetic", "layer_net_moment_μB_per_formula_unit": 0.7, "layer_thickness_between_outermost_nuclei_Å": 3.11, "layer_strain_when_freed_percent": 0.0, "layer_spacing_in_the_crystal_Å": 6.68, "shortest_contact_between_layers_Å": 3.56}, "ground_state": {"method": "r²SCAN+rVV10", "program": "dft", "energy_above_hull_meV_per_atom": 26, "magnetic_order": "ferromagnetic", "kind_of_order_is_decided_in_this_method": false}, "notes_on_the_results": {"notes": ["By an estimate from runs of rigid layers, the crystal would gain 8.3 meV/Å² by sliding its layers to another stacking.", "The remaining notes are on the crystal's structure and ground state.", "The crystal's relaxation moved far from the starting structure.", "The crystal lies 26 meV per atom above another structure of this formula, a measured one (COD 9007815) in space group P6_3/mmc too but with its atoms arranged differently.", "The magnetic order is undecided, since the lowest states are too close to rank with confidence. DFT often gives a metal weak moments that the real one lacks, so this one's may not be real.", "Spin–orbit coupling takes the ground state's largest spin moment from 0.31 to 0.18 μB."]}, "run_times": {"this_property": ["r²SCAN+rVV10 single point, 24 runs (6 atoms, 1,445 k-points, spin-polarised): 19 s to 2.6 min each on 16 vCPUs, summing to 31 min.", "r²SCAN+rVV10 single point, 2 runs (3 atoms, 289 k-points, spin-polarised, cell with vacuum): 26 to 31 s each on 4 vCPUs (AMD EPYC).", "r²SCAN+rVV10 relaxation in a fixed cell, 2 runs (3 atoms, 289 k-points, spin-polarised, cell with vacuum): 37 s (2 steps) and 1.8 min (5 steps) on 4 vCPUs (AMD EPYC).", "r²SCAN+rVV10 single point with band energies (3 atoms, 289 k-points, bands at 138 k-points, spin-polarised, cell with vacuum): 19 s on 16 vCPUs (AMD EPYC).", "r²SCAN+rVV10 single point with band energies, 2 runs (3 atoms, 289 k-points, spin-polarised, cell with vacuum): 35 s (bands at 63 k-points) and 39 s (bands at 111 k-points) on 4 vCPUs (AMD EPYC).", "Together these used 8.6 vCPU-hours."]}}